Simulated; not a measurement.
{"formula": "Ba3Cu2Sb4", "space_group": "C2/m", "property": "Mössbauer parameters", "of": {"nucleus": "121Sb"}, "method": {"name": "r²SCAN+rVV10", "program": "dft", "known_error": "In our tests its isomer shifts missed 16 measured ones by 0.5 mm/s on average, and its quadrupole couplings missed 83 measured ones of various elements, three of them Sb's, by 10% in the median."}, "notes": ["The parameters are for atoms at rest. Velocities are for the γ ray of 37.13 keV. The coupling is eQVzz, for the ground level's tabulated quadrupole moment Q of −543 mb (Stone, IAEA, INDC(NDS)-0833, 2021). A site's number counts its element's sites in the structure's order.", "The isomer shift is against InSb, from the density at the nucleus by a straight line that is fitted to the measured shifts of 16 sites. In our tests that line put InSb itself at +0.47 mm/s, and not at zero. How well it ranks similar crystals hasn't been tested.", "Spin–orbit coupling is left out, which can move the gradients at and beside Sb. In our tests it moved some heavy elements' by next to nothing, and Bi's in Bi₂Se₃ by over half."], "values": {"sites": {"Sb1": {"isomer_shift_mm_per_s": 0.48, "quadrupole_coupling_mm_per_s": 9.98, "Vzz_1e21_V_per_m2": -22.8, "asymmetry": 0.67, "Vzz_axis": "at 65° to its shortest bond (to Cu)"}, "Sb2": {"isomer_shift_mm_per_s": 0.48, "quadrupole_coupling_mm_per_s": -14.7, "Vzz_1e21_V_per_m2": 33.5, "asymmetry": 0.11, "Vzz_axis": "towards a neighbouring Sb"}}, "mean_isomer_shift_mm_per_s": 0.48}, "structure": {"cell": {"a": 17.814, "b": 4.592, "c": 7.736, "beta": 112.99}, "sites": [["Ba", "2a", 0, 0, 0], ["Ba", "4i", 0.1465, 0, 0.6037], ["Cu", "4i", 0.3403, 0, 0.0512], ["Sb", "4i", 0.2066, 0, 0.1276], ["Sb", "4i", 0.4904, 0, 0.3123]], "relaxed_in": "r²SCAN+rVV10", "starting_structure": "a calculated one from the Open Quantum Materials Database"}, "ground_state": {"method": "r²SCAN+rVV10", "program": "dft", "energy_above_hull_meV_per_atom": 89, "magnetic_order": "none"}, "notes_on_the_results": {"notes": ["By Löwdin's projections, Sb1's valence shell holds 1.62 s and 3.85 p electrons, of which the p orbital along the axis of Vzz holds 1.40 electrons, and the two across it 1.23 each on average; Sb2's valence shell holds 1.54 s and 3.71 p electrons, of which the p orbital along the axis of Vzz holds 0.98 electrons, and the two across it 1.37 each on average. These counts move charge from anions to cations, so they compare only between sites with like neighbours, and to about 0.03 electron. In our tests such counts followed large changes of a gradient, but not always those of about 10%. In a few test crystals an s electron was worth about −19 mm/s of shift, and a p electron +1.", "The remaining notes are on the crystal's structure and ground state.", "Another structure of this formula, one from Alexandria in space group C2/m too but with its atoms arranged differently, lies 50 meV per atom below the crystal."]}, "run_times": {"this_property": ["r²SCAN+rVV10 single point with electric field gradients, 2 runs (9 atoms): 36 s (648 k-points) and 55 s (1,536 k-points) on 16 vCPUs (Intel Xeon).", "r²SCAN+rVV10 single point (9 atoms, 405 k-points): 34 s on 16 vCPUs (Intel Xeon).", "Together these used 33 vCPU-minutes."]}}